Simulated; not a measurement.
{"formula": "Ag2BeGeS4", "space_group": "I-4", "property": "point defect", "of": {"defect": "Fe on Ge's site"}, "method": {"name": "r²SCAN supercell at one k-point, searched from several starting structures in PBEsol, corrected for its size, and set against HSE06's band edges", "program": "VASP 6.6.1, with our DFT code for the band edges and the permittivity, and pydefect 0.10.1 for the correction", "known_error": "Twenty-nine levels of Ti to Cu, nearly all in tetrahedral semiconductors, were 0.2 eV from measured ones on average, but both in gaps of over 3.5 eV were 0.8 too high; formation energies were 0.5 eV off for Schottky and Frenkel pairs, nearly all in halides, and a like calculation of neutral oxygen vacancies was 0.8 eV off."}, "notes": ["Charges from +2 to −4 were calculated, in a supercell of 48 atoms whose images lie 10.2 Å apart. There, at one mean-value k-point, away from Γ, VASP relaxed 32 defect structures with PBEsol, and then, with r²SCAN, the best at each charge that the defect held. A relaxation stops, often at its first step in the second functional, once it is predicted to gain under 4 meV more in the first or 8 meV in the second, and that gain is counted. One that runs out of steps may have up to 50 meV left. The size correction (after Kumagai and Oba) uses a static permittivity of 8.9 to 9.1 by axis.", "The remaining notes are on the crystal's structure and ground state.", "r²SCAN puts Cu's and Ag's filled d levels too high, so such a compound's gap is typically 0.6 to 1.1 eV too narrow, and can close."], "caution": "Some of these results are doubtful; see the notes after them.", "structure": {"cell": {"a": 5.67, "c": 9.837}, "sites": [["Ag", "2a", 0, 0, 0], ["Ag", "2c", 0, 0.5, 0.25], ["Be", "2b", 0, 0, 0.5], ["Ge", "2d", 0, 0.5, 0.75], ["S", "8g", 0.194, 0.2426, 0.6193]], "relaxed_in": "r²SCAN", "starting_structure": "a calculated one, made by putting other elements into a structure from the Materials Project or the Crystallography Open Database and relaxing it with the learned potential PET-OMat"}, "values": {"host_band_gap_eV": 2.66, "stable_charges": [0, -1, -2], "further_charges_may_be_stable": true, "transition_levels": [{"charges": "0/-1", "above_valence_band_eV": 0.88, "below_conduction_band_eV": 1.78}, {"charges": "-1/-2", "above_valence_band_eV": 2.49, "below_conduction_band_eV": 0.17}], "formation_energy_with_fermi_level_at_valence_band_top_eV": {"0": 0.89, "-1": 1.77, "-2": 4.25, "-3": 7.3, "-4": 10.04}, "formation_energy_with_fermi_level_in_mid_gap_eV": 0.44, "growth_for_these_energies": {"favours_the_defect": "most", "chemical_potentials_from_elements_at_0_K_eV": {"Fe": -1.55, "Ge": -1.31}, "in_equilibrium_with": ["solid BeS from the Materials Project", "solid FeS₂ from the Materials Project", "solid Ag₈GeS₆ from the Materials Project"]}, "unpaired_electrons": {"0": 4, "-1": 5, "-2": 4}, "capture_of_a_carrier": {"charge_before": 0, "captures": "electron", "zero_phonon_line_eV": 1.78, "relaxation_energy_eV": 0.13, "mean_phonon_energy_meV": null, "huang_rhys_factor": null, "classical_barrier_to_nonradiative_capture_eV": null, "emission_peak_if_radiative_eV": 1.65, "emission_width_at_300_K_eV": 0.19}}, "ground_state": {"method": "r²SCAN", "program": "our DFT code", "energy_above_hull_meV_per_atom": 0, "magnetic_order": "none"}, "notes_on_the_results": {"notes": ["Aligned by the mean electrostatic potential, HSE06's valence-band top lies 0.50 eV below r²SCAN's, and its conduction-band bottom 0.20 eV above r²SCAN's, whose gap is 1.96 eV with the supercell's settings. Unless it is said below, a deep level stays put while those edges move, so its depth changes by that edge's shift.", "It isn't clear whether one of its orbitals shifts with a band edge from r²SCAN to HSE06, which leaves its donor level (between 2.24 and 2.66 eV below the conduction-band bottom) unsettled.", "At a charge of −2, with four unpaired electrons and 91% of the atoms' spin on one Fe, it has 4 S at 2.31 Å, where Ge had 4 S at 2.23 Å. At a charge of −1, with five unpaired electrons and 81% of the atoms' spin on one Fe, it has 4 S at 2.28 Å, where Ge had 4 S at 2.23 Å. At a charge of 0, with four unpaired electrons and 85% of the atoms' spin on one Fe, it has 4 S at 2.26 Å, where Ge had 4 S at 2.23 Å. At a charge of +1, with three unpaired electrons and 83% of the atoms' spin on one Fe, it has 4 S at 2.22 Å, where Ge had 4 S at 2.23 Å.", "At a charge of 0 the defect can capture an electron from the conduction-band bottom, which frees 1.78 eV. The atoms then move, by 1.6 amu^½ Å in mass-weighted distance, and give 0.13 eV to phonons, so the emission peaks at 1.65 eV. Of that relaxation, 0.08 eV is the correction for the cell's size, mostly for the ions' polarisation beyond it. The motion and its forces are only those within the cell. They relax too little within the cell for the phonons' energy to be told from noise, but by a classical estimate the band is 0.19 eV wide at half its height at 300 K. As it came, that energy is 44 meV, for a Huang–Rhys factor of 3.0, which is only for information. The two states' parabolas cross 5.2 eV up, which is the classical barrier to capture without light. Any error in HSE06's gap passes into these energies. This isn't the light of a transition within Fe's own d or f shells, which wasn't calculated. With so little relaxation the barrier can't be told from noise either. In our tests in GaN, this method's emission peaks were 0.15 to 0.9 eV too low.", "At a charge of −4 at least one starting structure didn't settle, or rearranged the whole cell, and is left out. Where Fe has a partly filled d or f shell, its levels are less sure, since r²SCAN misplaces such a shell. That near the conduction-band bottom, and at so high a charge, (−1/−2) may not lie in the gap at all, given the error of the correction for the cell's size.", "The energy at a charge of +1 turns on whether one of its orbitals shifts with a band edge from r²SCAN to HSE06, so neither that nor its levels are settled. Whether a charge more positive than 0 is stable isn't known, since that turns on an energy that this method can't give.", "These numbers aren't settled, and are only for information. With the Fermi level at the valence-band top, the formation energy came out at 0.47 eV at a charge of +1. Counted from the valence-band top, the runs put the level (+1/0) at 0.42 eV.", "With the Fermi level less than 0.89 eV below the conduction-band bottom its energy is below zero, so it would form until it had pushed the Fermi level back.", "At a charge of −3 and −4, where it isn't stable, the last carriers may be the band's own, which only so small a cell holds near the defect. The size correction reaches 2.2 eV, so the energy at a charge of −3 and −4 is less sure. The level (−1/−2) lies inside r²SCAN's own conduction band, and would leave the gap if it moved with that edge to HSE06's. Only the nearest neighbours are listed, so longer bonds may be left out. HSE06 often makes so wide a gap too narrow, by a few tenths of an eV or, in the widest, by over 2 eV, so levels may lie further from one edge or both than is given, and one just inside the true gap may be missed. The edges' error also passes into the formation energies of charged states, and of those with a shallow or localised carrier."]}, "run_times": {"this_property": ["Our DFT code, r²SCAN single point (8 atoms, 4×4×4 k-mesh): 5 s on 4 vCPUs (AMD EPYC).", "Our DFT code, HSE06 single point with band energies (8 atoms, 4×4×4 k-mesh, bands at 2 k-points): 28 s on 16 vCPUs (AMD EPYC).", "Our DFT code, r²SCAN single point with band energies (8 atoms, 5×5×5 k-mesh, bands at 4 k-points): 7 s on 4 vCPUs (AMD EPYC).", "Our DFT code, r²SCAN DFPT Γ-point phonons, permittivity and Born charges with their ground state (8 atoms, 5×5×5 k-mesh, further k-points of its own for the field's response): 27 s on 16 vCPUs (AMD EPYC).", "pydefect, finite-size charge corrections, 36 runs: 2 to 3 s each on 4 vCPUs (AMD EPYC), summing to 86 s.", "Its runs, timed or not, include those on the perfect crystal, and any on an element, but not those behind its hull of competing phases."]}}